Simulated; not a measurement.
{"formula": "Pd4PtZn5", "space_group": "P4/mmm", "property": "Bader charges", "method": {"name": "r²SCAN, with Bader's analysis of the density", "program": "our DFT code", "known_error": "In our tests on over 100 crystals, our DFT code's and VASP's mean charges of an element differed by 0.01 e in the median, and by about 0.3 e at most, in perchlorates, where our DFT code's match a calculation with all the electrons."}, "notes": ["Sites are numbered by element in the order of the structure's list, and are given only where an element's atoms differ by 0.05 e or more.", "A Bader charge is not an oxidation state: in a salt it's usually smaller, and in an alloy it also counts how the atoms share the space.", "Our own script averages the atoms' charges, and gives any maximum of the density on a bond between two like atoms of a non-metal or metalloid to those atoms.", "Electrons between the atoms, as in an electride, count as an atom's unless the density has a maximum there.", "The values leave out spin–orbit coupling."], "structure": {"cell": {"a": 2.879, "c": 16.847}, "sites": [["Pd", "2g", 0, 0, 0.2017], ["Pd", "2g", 0, 0, 0.4004], ["Pt", "1a", 0, 0, 0], ["Zn", "1d", 0.5, 0.5, 0.5], ["Zn", "2h", 0.5, 0.5, 0.1012], ["Zn", "2h", 0.5, 0.5, 0.3006]], "relaxed_in": "r²SCAN", "starting_structure": "a calculated one from the Alexandria database"}, "values": {"mean_charges_e": {"Pd": -0.47, "Pt": -0.69, "Zn": 0.51}, "charges_of_unlike_sites_e": {"Zn1": 0.47, "Zn2": 0.57, "Zn3": 0.47}, "mean_basin_volumes_Å3": {"Pd": 16.6, "Pt": 18.4, "Zn": 11.0}}, "ground_state": {"method": "r²SCAN", "program": "our DFT code", "energy_above_hull_meV_per_atom": 3, "magnetic_order": "none"}, "run_times": {"this_property": ["Our DFT code, r²SCAN single point with Bader charges (10 atoms, 576 k-points): 29 s on 4 vCPUs (AMD EPYC)."]}}